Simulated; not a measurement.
{"formula": "Rb2Co(SeO4)2·6H2O", "space_group": "P2_1/c", "property": "a calculation that gave no result", "of": {"calculation": "Bader's analysis"}, "method": {"name": "Bader's analysis, for the crystal as relaxed in r²SCAN+U (U = 2.3 eV on Co)", "program": "dft"}, "notes": ["The remaining notes are on the crystal's structure and ground state.", "In our tests on oxides, the gap in r²SCAN with a U missed measured ones by 0.5 eV on average, and was about as often too wide as too narrow.", "r²SCAN+U can choose the wrong magnetic order, or give one to a crystal that really has none."], "caution": "The crystal's structure or ground state is in some doubt; see the notes after the results.", "structure": {"cell": {"a": 6.372, "b": 12.54, "c": 9.337, "beta": 104.7}, "sites": [["Rb", "4e", 0.3377, 0.1583, 0.6345], ["Co", "2a", 0, 0, 0], ["H", "4e", 0.0105, 0.6852, 0.6472], ["H", "4e", 0.0765, 0.5952, 0.7673], ["H", "4e", 0.092, 0.1239, 0.2447], ["H", "4e", 0.3133, 0.0862, 0.2128], ["H", "4e", 0.3287, 0.6391, 0.5264], ["H", "4e", 0.333, 0.5593, 0.3981], ["Se", "4e", 0.2733, 0.636, 0.0935], ["O", "4e", 0.0195, 0.1108, 0.8311], ["O", "4e", 0.0414, 0.6787, 0.122], ["O", "4e", 0.1644, 0.1095, 0.1659], ["O", "4e", 0.2308, 0.5656, 0.9406], ["O", "4e", 0.2913, 0.5658, 0.4921], ["O", "4e", 0.4017, 0.5599, 0.2326], ["O", "4e", 0.4304, 0.739, 0.0845]], "relaxed_in": "r²SCAN+U (U = 2.3 eV on Co)", "starting_structure": "a measured one from the Crystallography Open Database"}, "ground_state": {"method": "r²SCAN+U", "program": "dft", "energy_above_hull_meV_per_atom": 0, "magnetic_order": "ferromagnetic", "kind_of_order_is_decided_in_this_method": false}, "notes_on_the_results": {"notes": ["The DFT code has no result, since this run didn't finish.", "The remaining notes are on the crystal's structure and ground state.", "The magnetic order is undecided, since the lowest states are too close to rank with confidence."]}, "run_times": {"this_calculation": ["r²SCAN+U single point with Bader charges, stopped by an error, 2 runs (62 atoms, 63 k-points, spin-polarised): 4.5 to 6.5 min each on 16 vCPUs (AMD EPYC).", "r²SCAN+U single point with Bader charges, stopped by an error (62 atoms, 63 k-points, spin-polarised): 4.9 min on 32 vCPUs (AMD EPYC).", "Together these used 5.5 vCPU-hours."]}}